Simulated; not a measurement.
{"formula": "Sc2Au2Sn", "space_group": "P4/mbm", "property": "vacancy", "of": {"defect": "Sn vacancy", "charge": 0}, "method": {"name": "r²SCAN supercell, relaxed in a fixed cell", "program": "dft", "known_error": "In 25 pure metals the vacancy's energy was 0.3 eV from the measured one on average and up to 1.1 eV off; no alloy or metallic compound was checked, and of magnetic compounds only two oxides, whose O vacancies were 0.3 and 0.9 eV too high."}, "notes": ["It is in a supercell of 60 atoms that repeats every 10.8 Å.", "In the compound the chemical potential of Sn is at most its element's, and wherever it is lower, the vacancy costs less by as much.", "The values leave out spin–orbit coupling.", "The remaining notes are on the crystal's structure and ground state.", "A real form can lie above another if it is made at high pressure or temperature. DFT can also misrank two forms, as r²SCAN puts rutile above anatase, and hcp Co above bcc."], "caution": "Some of these results are doubtful; see the notes after them.", "structure": {"cell": {"a": 7.608, "c": 3.516}, "sites": [["Sc", "4g", 0.1671, 0.6671, 0], ["Au", "4h", 0.3701, 0.8701, 0.5], ["Sn", "2b", 0, 0, 0.5]], "relaxed_in": "r²SCAN", "starting_structure": "a calculated one from the Materials Project"}, "values": {"formation_energy_with_its_atom_put_in_its_element_eV": 2.12, "the_same_with_no_atom_moved_eV": 2.22, "element_as": "grey Sn (space group Fd-3m)", "change_of_net_moment_muB": 0.0}, "ground_state": {"method": "r²SCAN", "program": "dft", "energy_above_hull_meV_per_atom": 50, "magnetic_order": "none"}, "notes_on_the_results": {"notes": ["Another defect let the crystal relax to a form that is 11 meV per atom lower, so the crystal is unstable at 0 K, and these numbers are for the undistorted form.", "Relaxing moves the nearest atoms: 4 Au by 0.05 Å inwards; 8 Sc by 0.01 Å inwards; 2 Sn by 0.15 Å outwards.", "A learned potential (PET-OMat) finds the crystal itself ready to distort, which may be its own error, so DFT started from the undistorted crystal. Other minima weren't looked for, and one may be lower.", "The remaining notes are on the crystal's structure and ground state.", "Another structure of this formula, one from the Materials Project in space group P4_2/mnm, lies 17 meV per atom below the crystal."]}, "run_times": {"this_property": ["The learned potential PET-OMat, relaxations of a supercell with a vacancy (59 atoms, 1 defect position): 49 s on 16 vCPUs (AMD EPYC).", "r²SCAN relaxation in a fixed cell, 2 runs (16 k-points): 41 s (59 atoms, 5 steps) and 62 s (60 atoms, 4 steps) on 16 vCPUs (Intel Xeon).", "r²SCAN single point, 4 runs (59 atoms): from 19 s (16 k-points) to 85 s (16 k-points, spin-polarised) on 16 vCPUs (Intel Xeon), summing to 4.0 min.", "r²SCAN single point, 2 runs (10 atoms): 10 s (96 k-points) and 33 s (882 k-points) on 4 vCPUs (Intel Xeon).", "Together these used 1.8 vCPU-hours.", "Its runs, timed or not, include those on the perfect crystal, but not any shared ones behind its element's energy."]}}